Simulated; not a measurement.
{"formula": "Ca6SnO8", "space_group": "Fm-3m", "property": "point defect", "of": {"defect": "Sn on Ca's site"}, "method": {"name": "DD-RSH-CAM supercell at one k-point, with the atoms held where r²SCAN left them after a search in PBEsol, and corrected for its size", "program": "VASP 6.6.1, with our DFT code for the band gap and the permittivities, and pydefect 0.10.1 for the correction", "known_error": "This sort of defect wasn't checked systematically, but donors' levels deeper than 0.1 eV were 0.4 eV from measured ones on average, and anion vacancies' 0.2 eV."}, "notes": ["Charges from +2 to 0 were calculated, in a supercell of 60 atoms whose images lie 9.5 Å apart. There, at one mean-value k-point, away from Γ, VASP relaxed eleven defect structures with PBEsol, and then, with r²SCAN, the best at each charge that the defect held. A relaxation stops, often at its first step in the second functional, once it is predicted to gain under 4 meV more in the first or 8 meV in the second, and that gain is counted. One that runs out of steps may have up to 50 meV left. The size correction (after Kumagai and Oba) uses a static permittivity of 11.1.", "VASP then ran DD-RSH-CAM on three of the defect's structures and on the perfect cell, with the atoms held. Those are the states that were stable in r²SCAN or might become so, and the hybrid hasn't tested any other charge. The valence-band top is the perfect cell's highest level, moved by r²SCAN's step from its k-point to the true top, and the gap of 6.5 eV is DD-RSH-CAM's by our DFT code. These values leave out spin–orbit coupling, which hardly changes the ground state's gap. DD-RSH-CAM's share of exact exchange falls from 100% at short range to 30% at long range, which is the inverse of the crystal's electronic permittivity, and is half way between at 0.3 Å.", "Only the nearest neighbours are listed, so longer bonds may be left out.", "In our tests on nine oxides of Zn, Cd or main-group metals, DD-RSH-CAM's gap was always wider than the measured one, by 0.7 eV on average. So this gap may be too wide, and levels may lie nearer one edge or both than is given.", "The remaining notes are on the crystal's structure and ground state.", "The gap in r²SCAN is typically 20 to 30% too narrow, by our tests."], "caution": "Some of these results are doubtful; see the notes after them.", "structure": {"cell": {"a": 9.521}, "sites": [["Ca", "24d", 0, 0.25, 0.25], ["Sn", "4a", 0, 0, 0], ["O", "8c", 0.25, 0.25, 0.25], ["O", "24e", 0.2208, 0, 0]], "relaxed_in": "r²SCAN", "starting_structure": "a calculated one, made by putting other elements into a structure from the Materials Project or the Crystallography Open Database and relaxing it with the learned potential PET-OMat"}, "values": {"host_band_gap_eV": 6.53, "stable_charges": [2, 0], "further_charges_may_be_stable": true, "transition_levels": [{"charges": "+2/0", "above_valence_band_eV": 4.45, "below_conduction_band_eV": 2.09}]}, "ground_state": {"method": "r²SCAN", "program": "our DFT code", "energy_above_hull_meV_per_atom": 14, "magnetic_order": "none"}, "notes_on_the_results": {"notes": ["As the Fermi level rises through the gap, the defect's charge goes from +2 to 0. (+2/0) lies 4.45 eV above the valence-band top and 2.09 eV below the conduction-band bottom. It takes more than one electron at once (negative U), and there the charge +1 lies 0.37 eV higher. No negative state was found to be stable in the gap.", "Counting from the valence-band top, the study from r²SCAN's energies, in HSE06's gap of 4.9 eV, has (+2/0) at 3.26 eV. That puts (+2/0) 1.65 eV below HSE06's conduction-band bottom.", "At a charge of +2, it has 6 O at 2.15 Å, where Ca had 6 O at 2.39 Å. At a charge of 0, it has 6 O at 2.44 to 2.49 Å, where Ca had 6 O at 2.39 Å.", "No run was made at a negative charge, since the search stops where PBEsol shows no level of the defect's own for more electrons, so such a state isn't ruled out."]}, "run_times": {"this_property": ["Our DFT code, r²SCAN DFPT permittivity and Born charges with their ground state (15 atoms, 4×4×4 k-mesh, further k-points of its own for the field's response): 12 s on 16 vCPUs (AMD EPYC).", "Our DFT code, RPA@r²SCAN dielectric matrix at one q-point with its ground state (15 atoms, 4 k-points, 900 empty bands, 150 eV screening cutoff): 14 s on 16 vCPUs (AMD EPYC).", "Our DFT code, DD-RSH-CAM single point (15 atoms, 3×3×3 k-mesh): 16 s on 16 vCPUs (AMD EPYC).", "Our DFT code, DD-RSH-CAM's screened stand-in single point with band energies (15 atoms, 3×3×3 k-mesh, bands at 1 k-point): 23 s on 16 vCPUs (AMD EPYC).", "Our DFT code, r²SCAN single point (15 atoms, 4×4×4 k-mesh): 5 s on 4 vCPUs (Intel Xeon).", "Our DFT code, HSE06 single point with band energies (15 atoms, 3×3×3 k-mesh, bands at 1 k-point): 18 s on 16 vCPUs (AMD EPYC).", "Our DFT code, r²SCAN single point with band energies (15 atoms, 5×5×5 k-mesh, bands at 4 k-points): 10 s on 4 vCPUs (AMD EPYC).", "Our DFT code, r²SCAN DFPT Γ-point phonons, permittivity and Born charges with their ground state (15 atoms, 4×4×4 k-mesh, further k-points of its own for the field's response): 35 s on 16 vCPUs (Intel Xeon).", "pydefect, finite-size charge corrections, 10 runs: 2 to 3 s each on 4 vCPUs (AMD EPYC), summing to 29 s.", "Its runs, timed or not, include those on the perfect crystal, and the semilocal search for the defect's structures."]}}